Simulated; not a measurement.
{"formula": "BeP2", "space_group": "C2/c", "property": "band gap's change with temperature", "method": {"name": "the non-adiabatic theory of Allen, Heine and Cardona, with r²SCAN's electrons and harmonic phonons from displaced atoms in a supercell, and a learned potential's thermal expansion", "program": "VASP 6.6.1, with our DFT code for the Born charges, the electronic permittivity and the expansion's effect on the gap; UPET 0.3.1 for the learned potentials; phonopy 4.13.0 to test the phonons; and our own scripts for the force constants, the longest polar waves, Fröhlich's estimate and the expansion", "known_error": "In our tests on tetrahedral group IV, III–V and II–VI semiconductors, 12 slopes near 300 K were typically 12% off measurement, mostly too gentle, and 15 zero-point shifts 40% off (most against the values in Miglio et al., arXiv:2011.12765), mostly too large in size, but other crystals may err far more: in LiH the method missed nearly all of the gap's measured fall from 0 to 300 K."}, "notes": ["Each shift, and each change of the cell, is from the static crystal, whose atoms are at rest. A band edge's shift is positive upward in energy. The edges' wave vectors are the ground state's, and a real or warm crystal may order its valleys otherwise. Excitons, spin–orbit coupling and the phonons' anharmonicity are left out.", "The thermal expansion is by the quasi-harmonic approximation to first order, in the learned potential PET-OMAD, on a structure that the potential relaxed and DFT didn't. Its strains are put on the cell that is given, and DFT gives their effect on the gap.", "Such potentials' expansions are typically 10 to 20% off measurement, and sometimes far more, and they often err on which axis expands more.", "The phonons were calculated in one supercell, of 96 atoms and with one wave vector for its electrons, and interpolated to a mesh of 12×12×10, with a correction for longer polar waves.", "Fröhlich's binding, αħω, is what the field of the polar phonons alone would give a carrier at its band edge, and is only for comparison. Its mass is the square of the mean of √m over directions and over the edge's bands, a polar phonon's energy from the edge.", "A band edge's k is in the reciprocal vectors of the cell that is given.", "The gap at 300 K is the ground state's gap plus the shift, so it has that gap's error."], "caution": "Some of these results are doubtful; see the notes after them.", "values": {"slope_at_300_K_meV_per_K": -0.24, "zero_point_shift_meV": -90, "shift_at_300_K_meV": -127, "change_from_0_to_300_K_meV": -37, "band_gap_at_300_K_in_r²SCAN_eV": 0.93, "by_vibrations_at_a_fixed_lattice": {"slope_at_300_K_meV_per_K": -0.25, "zero_point_shift_meV": -99, "shift_at_300_K_meV": -137}, "by_thermal_expansion": {"slope_at_300_K_meV_per_K": 0.01, "zero_point_shift_meV": 9, "shift_at_300_K_meV": 10}, "valence_edge_at_a_fixed_lattice": {"at": "Γ", "slope_at_300_K_meV_per_K": 0.13, "zero_point_shift_meV": 50, "shift_at_300_K_meV": 70}, "conduction_edge_at_a_fixed_lattice": {"at": "a point near k = (0.33, 0, 0.42)", "slope_at_300_K_meV_per_K": -0.12, "zero_point_shift_meV": -49, "shift_at_300_K_meV": -67}, "frohlich_coupling": {"hole": 0.03, "electron": 0.032}, "frohlich_binding_meV": {"hole": 2, "electron": 2}, "frohlich_mass_m_e": {"hole": 0.45, "electron": 0.5}, "mean_electronic_permittivity": 9.1, "mean_static_permittivity": 9.3, "mean_polar_phonon_meV": 71, "mean_phonon_meV": 49, "rms_displacement_along_one_axis_pm": {"Be": {"0 K": 6.4, "300 K": 8.2}, "P": {"0 K": 4.6, "300 K": 7.0}}, "volume_change_in_a_learned_potential_percent": {"0 K": 0.89, "300 K": 1.04}, "axes_change_at_300_K_in_a_learned_potential_percent": {"a": 0.33, "b": 0.33, "c": 0.37}}, "structure": {"cell": {"a": 10.04, "b": 10.04, "c": 7.923, "beta": 108.42}, "sites": [["Be", "8f", 0.0835, 0.1865, 0.0766], ["Be", "8f", 0.1703, 0.4394, 0.4268], ["P", "4e", 0, 0.0669, 0.25], ["P", "4e", 0, 0.5578, 0.25], ["P", "8f", 0.0807, 0.312, 0.5796], ["P", "8f", 0.166, 0.064, 0.9159], ["P", "8f", 0.2463, 0.3122, 0.2531]], "relaxed_in": "r²SCAN", "starting_structure": "a calculated one from the Materials Project"}, "ground_state": {"method": "r²SCAN", "program": "our DFT code", "energy_above_hull_meV_per_atom": 0, "band_gap_eV": 1.06, "magnetic_order": "none"}, "notes_on_the_results": {"notes": ["A second learned potential, PET-MAD, gives its own expansion, likewise of a structure that it relaxed, which moves the gap by +8 meV at 0 K and +8 meV at 300 K, with a slope of +0.009 meV/K.", "Halving that mesh moves the shifts at 0 and 300 K by 1 and 0 meV, and the slope by 0.01 meV/K.", "Another valley lies close to the conduction edge, and may shift differently.", "In VASP's runs for the vibrations, the gap between the wave vectors of the ground state's edges is 1.09 eV before any shift.", "The remaining notes are on the crystal's structure and ground state.", "At its size, the gap in r²SCAN is typically 20 to 40% too narrow, by our tests, and can be under half the real one."]}, "run_times": {"this_property": ["Our DFT code, r²SCAN single point, 8 runs (24 atoms): from 3 s (60 k-points) to 12 s (96 k-points) on 16 vCPUs (AMD EPYC), summing to 65 s.", "Our DFT code, r²SCAN DFPT permittivity and Born charges with their ground state (24 atoms, 60 k-points, 160-point k-mesh for the field's response in a reduced basis): 4.5 min on 16 vCPUs (Intel Xeon).", "The learned potential PET-OMAD, relaxation, and quasi-harmonic phonons in supercells (24-atom unit cell): 2.2 min on 16 vCPUs (Intel Xeon).", "Our DFT code, r²SCAN single point with band energies, 8 runs (24 atoms, 32 k-points): from 5 s (bands at 15 k-points) to 13 s (bands at 36 k-points) on 16 vCPUs, summing to 87 s.", "Our DFT code, r²SCAN single point with band energies, 3 runs (24 atoms, 32 k-points): from 16 s to 23 s (both of those: bands at 9 k-points) on 4 vCPUs (AMD EPYC), summing to 56 s.", "The learned potential PET-MAD, relaxation, and quasi-harmonic phonons in supercells (24-atom unit cell): 3.6 min on 16 vCPUs (Intel Xeon)."]}}